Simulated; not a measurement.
{"formula": "C24H28Nd2O26", "space_group": "P-1", "property": "relaxed structure and formation energy", "method": {"name": "r²SCAN+rVV10", "program": "our DFT code", "known_error": "On molecular and organic crystals with hydrogen in our tests, none with a Hubbard U, it put 14 formation energies 0.1 eV per atom below their measured enthalpies, and made volumes 5% too small, on average. Its competing phases and elements may have used any of our builds. Put on one zero, their energies agreed within 0.13 meV per atom in nine of ten, but about one magnetic run in fifty ended in another state."}, "notes": ["The hull is built from a list of measured and predicted phases of these elements, in the same method. Most of those were relaxed by a learned potential and then loosely by DFT, which in a few left the potential's cell as it was.", "The formation energy leaves out zero-point energy, which matters with so much hydrogen.", "An organic compound can lie far above the hull and still keep, since its bonds change only over high barriers.", "The groups are judged by their atoms' distances, and leave out bonds to metals.", "A label such as H1 counts that element's sites, in the structure's order.", "The formation energy is relative to double hcp Nd, H₂ molecules, graphite and O₂ molecules.", "Our list of phases has no other structure of this formula, so none was compared.", "Nd is calculated as trivalent, with its 4f electrons held in the core, so their moment and levels are left out. Its PAW file is pslibrary's, regenerated with an added f projector that was set by agreement with VASP.", "Holding 4f in the core leaves false steps in formation energy from one lanthanide to the next. In our tests against measurement, and relative to La₂O₃, the sesquioxides in plain r²SCAN are bound too weakly by 0.4 eV for each Pr, 0.25 for Nd and 0.1 for Sm, and too strongly by up to 0.1 for Tb to Er and 0.2 for Tm. Gd's and Lu's, with 4f in the valence, are 0.15 and 0.2 too weak on that scale. The steps are smaller in alloys. The energy above the hull mostly cancels these steps. A frozen 4f shell overstates the lanthanides' contraction. In our r²SCAN tests against measured cells, insulators' volumes were typically 2% too large with Pr or Nd and 1 to 2% too small with Dy to Tm, against 0.5% too large with Y, La or Lu.", "The gap in r²SCAN+rVV10 is usually too narrow, but the 4f levels that are left out, above all Pr's and Tb's, can really lie inside a wide gap, and make the real one narrower still."], "structure": {"cell": {"a": 7.926, "b": 9.677, "c": 10.846, "alpha": 74.76, "beta": 74.22, "gamma": 75.6}, "sites": [["Nd", "2i", 0.0429, 0.297, 0.1421], ["H", "2i", 0.0225, 1.017, 0.7427], ["H", "2i", -0.0129, 0.4605, 0.7204], ["H", "2i", 0.0869, 0.1452, 0.5188], ["H", "2i", 0.1449, 0.9734, 0.1398], ["H", "2i", 0.1843, 0.7705, 0.5399], ["H", "2i", 0.2398, 0.79, 0.9691], ["H", "2i", 0.2296, 0.5566, 0.0878], ["H", "2i", 0.2607, 0.4547, 0.4095], ["H", "2i", 0.3186, 0.6639, 0.89], ["H", "2i", 0.3099, 0.0248, 0.9521], ["H", "2i", 0.3326, 0.4379, 0.1905], ["H", "2i", 0.3695, 0.9649, 0.7381], ["H", "2i", 0.4627, 0.8923, 0.9344], ["H", "2i", 0.447, 0.7866, 0.2201], ["C", "2i", 0.2154, 0.3299, 0.8592], ["C", "2i", 0.2272, 0.4047, 0.6164], ["C", "2i", 0.2785, 0.1394, 0.3157], ["C", "2i", 0.3107, 0.3346, 0.7215], ["C", "2i", 0.3171, 0.0481, 0.5464], ["C", "2i", 0.327, 0.4033, 0.4897], ["C", "2i", 0.3914, 0.6594, 0.6716], ["C", "2i", 0.3915, 0.0675, 0.4107], ["C", "2i", 0.4077, 0.7264, 0.4289], ["C", "2i", 0.4265, 0.9806, 0.6337], ["C", "2i", 0.4922, 0.6601, 0.5351], ["C", "2i", 0.4904, 0.2679, 0.698], ["O", "2i", 0.0333, 0.0357, 0.171], ["O", "2i", 0.0537, 0.4707, 0.63], ["O", "2i", 0.1112, 0.4431, 0.8948], ["O", "2i", 0.1149, 0.1942, 0.3592], ["O", "2i", 0.1414, 0.0936, 0.595], ["O", "2i", 0.2145, 0.6986, 0.9592], ["O", "2i", 0.223, 0.7093, 0.6885], ["O", "2i", 0.2389, 0.2135, 0.9441], ["O", "2i", 0.2216, 0.4673, 0.1575], ["O", "2i", 0.2332, 0.7873, 0.444], ["O", "2i", 0.3379, 0.1501, 0.1936], ["O", "2i", 0.3412, 0.9194, 0.9845], ["O", "2i", 0.4676, 0.6136, 0.7665]], "relaxed_in": "r²SCAN+rVV10", "before_relaxation": {"source": "a measured one from the Crystallography Open Database", "space_group": "P-1", "cell": {"a": 8.106, "b": 9.926, "c": 10.669, "alpha": 76.06, "beta": 74.79, "gamma": 74.69}, "sites": [["Nd", "2i", 0.0433, 0.3035, 0.145], ["H", "2i", 0.0182, 0.9896, 0.7568], ["H", "2i", 0.0208, 0.4793, 0.7004], ["H", "2i", 0.0955, 0.1235, 0.5426], ["H", "2i", 0.118, 0.9848, 0.1617], ["H", "2i", 0.1865, 0.7798, 0.5151], ["H", "2i", 0.2107, 0.7725, 0.9833], ["H", "2i", 0.2132, 0.5364, 0.1085], ["H", "2i", 0.2839, 0.4405, 0.4132], ["H", "2i", 0.2886, 0.6843, 0.908], ["H", "2i", 0.3022, 0.0091, 0.9716], ["H", "2i", 0.3252, 0.4258, 0.1793], ["H", "2i", 0.3875, 0.9642, 0.7247], ["H", "2i", 0.4311, 0.8844, 0.9448], ["H", "2i", 0.4618, 0.7722, 0.2278], ["C", "2i", 0.2116, 0.3343, 0.8572], ["C", "2i", 0.2362, 0.4026, 0.61], ["C", "2i", 0.2761, 0.1431, 0.3178], ["C", "2i", 0.3124, 0.3377, 0.7185], ["C", "2i", 0.3216, 0.0468, 0.5493], ["C", "2i", 0.3361, 0.3999, 0.4853], ["C", "2i", 0.382, 0.6616, 0.6739], ["C", "2i", 0.39, 0.0683, 0.4125], ["C", "2i", 0.4084, 0.724, 0.4266], ["C", "2i", 0.4327, 0.9788, 0.6341], ["C", "2i", 0.4855, 0.662, 0.5366], ["C", "2i", 0.4887, 0.2733, 0.6995], ["O", "2i", 0.0314, 0.0495, 0.1717], ["O", "2i", 0.0607, 0.4656, 0.6244], ["O", "2i", 0.1095, 0.4459, 0.893], ["O", "2i", 0.118, 0.2022, 0.3636], ["O", "2i", 0.1494, 0.09, 0.6021], ["O", "2i", 0.2007, 0.699, 0.9664], ["O", "2i", 0.2181, 0.7075, 0.688], ["O", "2i", 0.2301, 0.2218, 0.9402], ["O", "2i", 0.2354, 0.4553, 0.1503], ["O", "2i", 0.2353, 0.7851, 0.4369], ["O", "2i", 0.3314, 0.1517, 0.196], ["O", "2i", 0.3376, 0.9226, 0.987], ["O", "2i", 0.4571, 0.619, 0.7687]]}}, "values": {"formation_energy_eV_per_atom": -0.952, "energy_above_hull_meV_per_atom": 114, "band_gap_eV": 2.14, "gap_is_direct": false, "least_direct_gap_eV": 2.16, "density_g_per_cm3": 2.24, "volume_Å3_per_atom": 9.48, "magnetic_order_without_4f_moments": "none", "covalent_groups_of_non_metals_per_formula_unit": {"H2O": 8, "C8H4O6": 3}, "dimensions_of_bonding": 2, "is_polar": false, "nearest_neighbours_Å": {"H–O": 0.97, "H–C": 1.08, "C–O": 1.26, "C–C": 1.38, "Nd–O": 2.39}, "neighbours": {"Nd": "9 O at 2.39 to 2.66 Å", "H1, H3, H5, H6, H7, H9 and H11": "1 O at 0.98 to 1.01 Å, facing 1 O at 1.62 to 1.71 Å (O–H···O 147 to 175°)", "H2, H10 and H13": "1 O at 0.97 to 0.98 Å, facing 1 O at 1.76 to 1.92 Å (O–H···O 147 to 165°)", "H4": "1 O at 0.97 Å, facing 1 O at 2.04 Å (O–H···O 148°)", "H8, H12 and H14": "1 C at 1.08 Å", "C1, C3 and C7": "2 O at 1.26 to 1.28 Å (119 to 122° apart) and 1 C at 1.47 to 1.48 Å", "C2, C5 and C9": "1 O at 1.35 Å and 2 C at 1.38 to 1.42 Å", "C4, C8 and C11": "3 C at 1.39 to 1.48 Å", "C6, C10 and C12": "1 H at 1.08 Å and 2 C at 1.38 to 1.39 Å (C–C–C 121 to 122°)", "O1, O6 and O9": "2 H at 0.97 to 1.01 Å (104 to 109° apart) and 1 Nd at 2.48 to 2.55 Å", "O2, O5 and O10": "1 H at 0.97 to 0.99 Å and 1 C at 1.35 Å", "O3": "1 C at 1.28 Å and 2 Nd at 2.49 and 2.66 Å", "O4, O7, O8 and O11": "1 C at 1.26 to 1.28 Å and 1 Nd at 2.39 to 2.54 Å", "O12": "2 H at 0.98 Å (104° apart)", "O13": "1 C at 1.26 Å"}, "shortest_distances_of_other_pairs_Å": {"Nd–C": 2.89}, "lowest_mixture_of_other_formulas": [{"formula": "H2O", "space_group": "R-3", "share_of_atoms": 0.525, "formation_energy_eV_per_atom": -1.067, "structure_is_from": "the Materials Project"}, {"formula": "C", "share_of_atoms": 0.244}, {"formula": "Nd2(CO3)3", "space_group": "I2_13", "share_of_atoms": 0.175, "formation_energy_eV_per_atom": -2.448, "structure_is_by_analogy": true}, {"formula": "CO2", "space_group": "Pa-3", "share_of_atoms": 0.056, "formation_energy_eV_per_atom": -1.384, "structure_is_from": "the Materials Project"}], "energy_above_that_mixture_meV_per_atom": 114}, "measured": ["Measured at an unlisted temperature: a = 8.106 Å, b = 9.926 Å, c = 10.669 Å, α = 76.06°, β = 74.79° and γ = 74.69° (Wang et al., Dalton transactions, 2012; COD 7030206). The relaxed volume is 3.5% smaller. In the measured cell, the relaxed fractional coordinates put every atom but H within 0.16 Å of its measured place, and every H within 0.37 Å. A measured place of H is often rough, above all where it was found with X-rays, which hardly see H and put it too near the atom that it is bonded to."], "notes_on_the_results": {"notes": ["DFT reaches this structure both by itself and after a learned potential has taken the relaxation's first steps. No distortion of lower symmetry was looked for, except any that an order of spins or orbitals brings, so the crystal may be unstable against one.", "Through its 9 O, Nd shares an edge with 1 Nd. That count leaves out C.", "The strongest bonds, judged by their lengths, form layers and separate H₂O groups, and the shortest contact between those is H–O at 1.69 Å. That joins two of one kind of part, and not parts of different kinds. Between atoms other than H it is O–O at 2.68 Å.", "No moments survive from a start with parallel spins.", "The band gap is indirect, from the zone-boundary point k = (0.5, 0, 0) to the zone-boundary point k = (0, 0.5, 0). The least direct gap lies at the zone-boundary point k = (0.5, 0, 0). Here k is in the reciprocal axes of the conventional cell."]}, "run_times": {"relaxation_and_ground_state": ["The learned potential PET-OMat, first guess at the structure, which DFT may not use (80 atoms): 59 s on 4 vCPUs (AMD EPYC).", "Our DFT code, r²SCAN+rVV10 single point, 2 runs (80 atoms, 12 k-points, spin-polarised): 18 to 19 s each on 16 vCPUs (AMD EPYC).", "Our DFT code, r²SCAN+rVV10 relaxation, 4 runs (80 atoms): from 17 s (18 k-points, 2 steps) to 40 s (12 k-points, 11 steps) on 16 vCPUs (AMD EPYC), summing to 2.2 min.", "Our DFT code, r²SCAN+rVV10 single point with band energies, 2 runs (80 atoms, 18 k-points): 28 s (bands at 45 k-points) and 53 s (bands at 96 k-points) on 16 vCPUs (AMD EPYC).", "Together these used 70 vCPU-minutes."]}}